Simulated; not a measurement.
{"formula": "Y4RhBr5", "space_group": "C2/m", "property": "magnetic ground state among collinear orders", "method": {"name": "r²SCAN+rVV10", "program": "dft", "known_error": "On oxides and halides that come out as metals without a U in our tests, it told rightly whether a magnet has a net moment or is an antiferromagnet in 25 of 44, and gave moments to 32 of 38 that have no magnetic order. Its competing phases and elements may have used any of our builds. Put on one zero, their energies agreed within 0.13 meV per atom in nine of ten, but about one magnetic run in fifty ended in another state."}, "notes": ["The moments are spins alone, and a site's is that within a sphere whose radius is about 0.4 of its atom's shortest bond.", "A label such as Y1 counts that element's sites, in the structure's order.", "The polarisation is averaged over about 0.1 eV.", "Without a U, r²SCAN+rVV10 can turn an insulating oxide or halide with moments into a metal.", "r²SCAN+rVV10 can give a metal moments that are too large, or that the real one lacks, and can choose the wrong order."], "caution": "Some of these results are doubtful; see the notes after them.", "structure": {"cell": {"a": 18.239, "b": 3.959, "c": 8.377, "beta": 104}, "sites": [["Y", "4i", 0.1501, 0, 0.0839], ["Y", "4i", 0.4976, 0, 0.78], ["Rh", "2a", 0, 0, 0], ["Br", "2c", 0, 0, 0.5], ["Br", "4i", 0.3233, 0, 0.1617], ["Br", "4i", 0.3273, 0, 0.6554]], "relaxed_in": "r²SCAN+rVV10", "starting_structure": "a calculated one from the Alexandria database"}, "values": {"magnetic_order": "ferrimagnetic", "kind_of_order_is_decided_in_this_method": false, "net_moment_μB_per_formula_unit": 0.03, "magnetisation_T": 0.001, "site_moments_μB": {"Y1": [0.06, -0.04], "Rh": [0.07, -0.08], "Br2": -0.01, "Br3": 0.01}, "spin_polarisation_at_fermi_level_percent": 10, "list_of_orders": [{"order": "spins opposed in all of the Rh–Y1 pairs at 2.65 Å, all of the Rh–Rh pairs at 3.95 Å and none of the Y1–Y1 pairs at 4.64 Å", "energy_meV_per_magnetic_atom": -4.2}, {"order": "spins opposed in all of the Rh–Y1 pairs at 2.65 Å, none of the Y1–Y1 pairs at 3.95 Å, none of the Rh–Rh pairs at 3.95 Å and none of the Y1–Y1 pairs at 4.64 Å", "energy_meV_per_magnetic_atom": -4.0}, {"order": "spins opposed in all of the Rh–Y1 pairs at 2.65 Å, all of the Rh–Y2 pairs at 2.70 Å, none of the Y1–Y1 pairs at 3.95 Å, none of the Rh–Rh pairs at 3.95 Å, none of the Y1–Y1 pairs at 4.64 Å, all of the Y2–Y2 pairs at 4.71 Å, all at 6.14 Å and none of the Y1–Y2 pairs at 6.23 Å", "energy_meV_per_magnetic_atom": -0.1}, {"order": "parallel spins", "energy_meV_per_magnetic_atom": 0}, {"order": "spins opposed in all of the Rh–Y1 pairs at 2.65 Å, all of the Rh–Y2 pairs at 2.70 Å, none of the Y1–Y1 pairs at 3.95 Å, none of the Rh–Rh pairs at 3.95 Å, all of the Y1–Y1 pairs at 4.64 Å, all of the Y2–Y2 pairs at 4.71 Å, all at 6.14 Å and all of the Y1–Y2 pairs at 6.23 Å", "energy_meV_per_magnetic_atom": 0.1}]}, "ground_state": {"method": "r²SCAN+rVV10", "program": "dft", "energy_above_hull_meV_per_atom": 15}, "notes_on_the_results": {"notes": ["Another order lies about as low in the rougher runs, and the net moment is small, so the kind of order isn't decided.", "By their coarse meshes of k-points, the list's energies can be several meV off.", "Spins are opposed in all of the Rh–Y1 pairs at 2.66 Å. Each spin is spread over several atoms or lies between them. The spin density's absolute value adds up to 1.22 μB per formula unit, and the moments within atomic spheres, without their signs, to 0.21. The state that counts as parallel spins has a net moment of 1.01 μB per formula unit.", "This is the lowest state found from 16 collinear starts. The list's distances and energies, per magnetic atom, are from rougher runs with fewer k-points, on the structure relaxed from parallel spins. The order that ends lowest has all of Rh–Y1 at 2.65 Å, all of Y1–Y1 at 3.95 Å, all of Rh–Rh at 3.95 Å and half of Y1–Y1 at 4.64 Å opposed. With the two compared states relaxed and with the full k-points, this state lies 5.4 meV per magnetic atom below parallel spins. Most of the moment lies outside the spheres of the atoms that count as magnetic, so these energies aren't couplings between those atoms' spins. The list leaves out the starts that lost their opposed spins, or that were compared only on other k-points, and some higher states. The atoms that count as magnetic here are half of the Y and all of the Rh.", "In its magnetic order, a distortion shifts atoms by up to 0.01 Å, which is averaged out in the structure that is given.", "Another opposed order of its spins, which wasn't relaxed, may lie as low, and would have somewhat different moments and bands."]}}